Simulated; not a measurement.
{"formula": "CrFePd6", "space_group": "P4/mmm", "property": "altermagnetism and spin splitting", "method": {"name": "r²SCAN", "program": "dft", "known_error": "Its classing of a given order agreed with a second analysis for all 137 antiferromagnets in our tests, so it is as sure as the calculated order and structure."}, "notes": ["The remaining notes are on the crystal's structure and ground state.", "r²SCAN puts the magnetic metals Cr, Fe and Co too low in energy beside many of their compounds, so one that has been made can seem unstable, most of all where that element is among its competing phases.", "r²SCAN can give a metal moments that are too large, or that the real one lacks, and can choose the wrong order."], "caution": "The crystal's structure or ground state is in some doubt; see the notes after the results.", "values": {"is_altermagnet": false, "largest_spin_moment_within_a_sphere_μB": 3.58}, "structure": {"cell": {"a": 3.89, "c": 7.722}, "sites": [["Cr", "1a", 0, 0, 0], ["Fe", "1b", 0, 0, 0.5], ["Pd", "1c", 0.5, 0.5, 0], ["Pd", "1d", 0.5, 0.5, 0.5], ["Pd", "4i", 0, 0.5, 0.2551]], "relaxed_in": "r²SCAN", "starting_structure": "a calculated one from the Alexandria database"}, "ground_state": {"method": "r²SCAN", "program": "dft", "energy_above_hull_meV_per_atom": 16, "magnetic_order": "antiferromagnetic"}, "notes_on_the_results": {"notes": ["In the calculated order, spins are opposed in half of the Cr–Fe pairs at 3.86 Å and in all of the Cr–Cr pairs at 3.89 Å. The real crystal's pattern can be another.", "It isn't an altermagnet, since a translation takes one spin's atoms to the other's, which makes the two spins' bands the same at every k-point. None of the orders that were searched is one.", "The remaining notes are on the crystal's structure and ground state.", "In its magnetic order, a distortion shifts atoms by up to 0.03 Å, which is averaged out in the structure that is given."]}}